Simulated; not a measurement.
{"formula": "Fe2Ta11Se8", "space_group": "Pnnm", "property": "relaxed structure and formation energy", "method": {"name": "r²SCAN", "program": "dft", "known_error": "On magnetic metals in our tests, it missed measured formation enthalpies by 0.08 eV per atom and volumes by 2% on average. Its competing phases and elements may have used any of our builds. Put on one zero, their energies agreed within 0.13 meV per atom in nine of ten, but about one magnetic run in fifty ended in another state."}, "notes": ["A learned potential took the relaxation's first steps, and DFT finished it. No distortion of lower symmetry was looked for, except any that an order of spins or orbitals brings, so the crystal may be unstable against one.", "The values with spin–orbit coupling rest on a further run, with no atom moved and the spins started along c. All the others leave it out.", "The hull is built from a list of measured and predicted phases of these elements, in the same method. Most of those were relaxed by a learned potential and then loosely by DFT, which in a few left the potential's cell as it was.", "In our tests the cohesive energies of 22 transition metals missed by 0.4 eV per atom on average, and a compound carries its elements' errors in proportion.", "The states at the Fermi level are averaged over about 0.1 eV.", "A label such as Ta1 counts that element's sites, in the structure's order.", "The formation energy is relative to ferromagnetic bcc Fe, bcc Ta and trigonal Se.", "Our list of phases has no other structure of this formula, so none was compared.", "r²SCAN can give a metal moments that are too large, or that the real one lacks, and can choose the wrong order."], "values": {"formation_energy_eV_per_atom": -0.595, "energy_above_hull_meV_per_atom": 12, "cohesive_energy_eV_per_atom": 6.17, "band_gap_eV": 0.0, "states_at_fermi_level_per_eV_per_atom": 0.39, "unenhanced_sommerfeld_coefficient_mJ_per_K2_per_mol_of_atoms": 0.92, "density_g_per_cm3": 11.11, "volume_Å3_per_atom": 19.46, "magnetic_order": "antiferromagnetic", "kind_of_order_is_decided_in_this_method": true, "net_moment_μB_per_formula_unit": 0.0, "formation_energy_with_spin_orbit_eV_per_atom": -0.597, "band_gap_with_spin_orbit_eV": 0.0, "states_at_fermi_level_with_spin_orbit_per_eV_per_atom": 0.41, "dimensions_of_bonding": 3, "is_polar": false, "nearest_neighbours_Å": {"Fe–Ta": 2.49, "Ta–Se": 2.54}, "neighbours": {"Fe": "9 Ta at 2.49 to 2.88 Å", "Ta1": "2 Se at 2.73 Å, 2 Fe at 2.82 Å and 10 Ta (8 at 2.93 and 2 at 3.41 Å)", "Ta2": "4 Se (2 at 2.62 and 2 at 2.66 Å), 1 Fe at 2.88 Å and 9 Ta at 3.04 to 3.67 Å", "Ta3, Ta5 and Ta6": "2 Fe at 2.49 to 2.61 Å, 3 Se at 2.54 to 2.73 Å and 9 Ta at 2.93 to 3.67 Å", "Ta4": "4 Se (2 at 2.61, 1 at 2.65 and 1 at 2.78 Å), 1 Fe at 2.78 Å and 8 Ta at 2.99 to 3.41 Å", "Se1": "3 Ta (1 at 2.54 and 2 at 2.61 Å)", "Se2": "5 Ta (2 at 2.69 and 3 at 2.73 Å)", "Se3": "6 Ta at 2.66 to 2.78 Å", "Se4": "4 Ta (3 at 2.62 and 1 at 2.65 Å)"}, "shortest_distances_of_other_pairs_Å": {"Fe–Fe": 3.41}, "lowest_mixture_of_other_formulas": [{"formula": "Ta3Se2", "space_group": "Aem2", "share_of_atoms": 0.5, "formation_energy_eV_per_atom": -0.63, "structure_is_by_analogy": true}, {"formula": "FeTa4Se4", "space_group": "Pbam", "share_of_atoms": 0.407, "formation_energy_eV_per_atom": -0.695, "structure_is_by_analogy": true}, {"formula": "Ta6Fe7", "space_group": "R-3m", "share_of_atoms": 0.093, "formation_energy_eV_per_atom": -0.094, "structure_is_from": "the Materials Project"}], "energy_above_that_mixture_meV_per_atom": 12}, "structure": {"cell": {"a": 12.125, "b": 19.78, "c": 3.408}, "sites": [["Fe", "4g", 0.0998, 0.1287, 0], ["Ta", "2a", 0, 0, 0], ["Ta", "4g", 0.0497, 0.7582, 0], ["Ta", "4g", 0.3207, 0.5498, 0], ["Ta", "4g", 0.3271, 0.1466, 0], ["Ta", "4g", 0.3435, 0.7134, 0], ["Ta", "4g", 0.4385, 0.3853, 0], ["Se", "4g", 0.1113, 0.5544, 0], ["Se", "4g", 0.205, 0.9432, 0], ["Se", "4g", 0.2879, 0.2848, 0], ["Se", "4g", 0.4591, 0.8255, 0]], "relaxed_in": "r²SCAN", "before_relaxation": {"source": "a calculated one from the Materials Project", "space_group": "Pnnm", "cell": {"a": 12.151, "b": 19.573, "c": 3.418}, "sites": [["Fe", "4g", 0.0938, 0.1258, 0], ["Ta", "2a", 0, 0, 0], ["Ta", "4g", 0.0528, 0.7564, 0], ["Ta", "4g", 0.3211, 0.5533, 0], ["Ta", "4g", 0.3279, 0.1463, 0], ["Ta", "4g", 0.3486, 0.7112, 0], ["Ta", "4g", 0.4379, 0.3837, 0], ["Se", "4g", 0.1112, 0.5533, 0], ["Se", "4g", 0.204, 0.9432, 0], ["Se", "4g", 0.2848, 0.2829, 0], ["Se", "4g", 0.4585, 0.8259, 0]]}}, "notes_on_the_results": {"notes": ["Through its 2 to 4 Se, each Ta shares edges with 0 to 5 Ta, and corners with 6 to 11 Ta (Ta–Se–Ta 65 to 141°). That count leaves out Fe.", "The relaxed crystal is itself among the listed phases, one from the Materials Project, and the Materials Project or the COD lists a sample in its space group."]}, "run_times": {"relaxation_and_ground_state": ["The learned potential PET-OMat, first guess at the structure, which DFT may not use (42 atoms): 11 s on 4 vCPUs (AMD EPYC).", "r²SCAN single point, 20 runs: from 24 s (42 atoms, 60 k-points, light settings) to 6.0 min (84 atoms, 60 k-points, spin-polarised) on 16 vCPUs (AMD EPYC), summing to 41 min.", "r²SCAN relaxation, 5 runs: from 80 s (42 atoms, 54 k-points, 7 steps) to 7.5 min (84 atoms, 30 k-points, spin-polarised, 8 steps) on 16 vCPUs (AMD EPYC), summing to 22 min.", "r²SCAN single point with band energies (84 atoms, 60 k-points, bands at 66 k-points, spin-polarised): 15 min on 16 vCPUs (AMD EPYC).", "r²SCAN single point with density of states (84 atoms, 18 k-points, 144-point k-mesh for the density of states, spin-polarised): 7.2 min on 16 vCPUs (AMD EPYC).", "r²SCAN+SOC single point with density of states (84 atoms, 18 k-points, 144-point k-mesh for the density of states): 26 min on 16 vCPUs (AMD EPYC).", "Together these used 30 vCPU-hours."]}}